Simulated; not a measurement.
{"formula": "CdIn2GeAs4", "space_group": "I-42m", "property": "surface energy and band edges", "of": {"face": "(0 0 1)", "termination": "half a plane of In, with 2 As at 1.53 Å beneath it as cut"}, "method": {"name": "r²SCAN+rVV10 on a slab, with HSE06 for the band edges that are marked so", "program": "dft", "known_error": "In our tests on ten faces, ionisation energies were on average 0.4 eV off in HSE06 and 0.8 in r²SCAN, and up to 1.1 and 1.7 too low (MgO), and seven faces' affinities 0.3 and 0.4 eV off on average, and up to 0.9 and 1.2; the surface energy is untested."}, "notes": ["The cut leaves half of one plane on each side, and a face that ends in a whole plane can have very different values.", "The cut breaks 11.0 In–As (2.63 Å) bonds per nm², for the two new faces together.", "The slab is bare and stoichiometric. A learned potential (PET-OMat) chose its cut and starting positions, from which r²SCAN+rVV10 relaxed it, with its middle held. A reconstruction may have been missed."], "caution": "Some of these results are doubtful; see the notes after them.", "values": {"surface_energy_J_per_m2": 0.87, "ionisation_energy_eV": 4.63, "electron_affinity_eV": 4.49, "ionisation_energy_hse06_eV": 4.75, "electron_affinity_hse06_eV": 4.28, "gap_at_face_eV": 0.14, "tensile_surface_stress_averaged_over_directions_N_per_m": 0.6, "outer_atoms_move_out_from_slab_middle_A": {"In": -1.21}}, "structure": {"cell": {"a": 6.024, "c": 11.69}, "sites": [["Cd", "2a", 0, 0, 0], ["In", "4d", 0, 0.5, 0.25], ["Ge", "2b", 0, 0, 0.5], ["As", "8i", 0.235, 0.235, 0.3811]], "relaxed_in": "r²SCAN+rVV10", "starting_structure": "a calculated one from the Alexandria database", "slab": {"atoms": 32, "thickness_A": 23.4, "surface_cell": {"a": 6.02, "b": 6.02, "gamma": 90.0}}}, "ground_state": {"method": "r²SCAN+rVV10", "program": "dft", "energy_above_hull_meV_per_atom": 6, "magnetic_order": "none"}, "notes_on_the_results": {"notes": ["Relaxing moves In atoms by up to 1.2 Å, so the values are of a face that has rearranged, and may no longer end as it was cut.", "Another cut of this face, which the learned potential puts about as low or lower, wasn't calculated to the end or failed a check.", "The remaining notes are on the crystal's structure and ground state.", "In r²SCAN+rVV10, a gap as narrow as this crystal's is often half the real one, or less."]}, "run_times": {"this_property": ["The learned potential PET-OMat, first guess at the structure, which DFT may not use (8 atoms): 8 s on 4 vCPUs (AMD EPYC).", "The learned potential PET-OMat, screening and relaxations of candidate slabs, 3 runs (at most 128 atoms): from 69 s (1 face) to 5.8 min (13 faces) on 16 vCPUs, summing to 8.2 min.", "r²SCAN+rVV10 single point, 16 runs: from 20 s (16 atoms, 96 k-points) to 4.5 min (32 atoms, 72 k-points, cell with vacuum) on 16 vCPUs (Intel Xeon), summing to 24 min.", "r²SCAN+rVV10 single point, 5 runs: from 23 s (24 atoms, 9 k-points, cell with vacuum) to 68 s (16 atoms, 105 k-points) on 4 vCPUs (Intel Xeon), summing to 3.2 min.", "r²SCAN+rVV10 single point (8 atoms, 128 k-points): 10 s on 4 vCPUs (AMD EPYC).", "r²SCAN+rVV10 single point (24 atoms, 16 k-points, cell with vacuum): 23 s on 16 vCPUs (AMD EPYC).", "r²SCAN+rVV10 relaxation in a fixed cell (24 atoms, 16 k-points, cell with vacuum, 5 steps): 3.3 min on 4 vCPUs (Intel Xeon Platinum 8375C).", "r²SCAN+rVV10 relaxation in a fixed cell, 5 runs (cell with vacuum): from 57 s (32 atoms, 16 k-points, 2 steps) to 2.9 min (48 atoms, 8 k-points, 6 steps) on 16 vCPUs (Intel Xeon), summing to 9.1 min.", "r²SCAN+rVV10 single point with band energies, 3 runs (cell with vacuum): from 36 s (32 atoms, 25 k-points, bands at 16 k-points) to 5.0 min (64 atoms, 15 k-points, bands at 14 k-points) on 16 vCPUs (Intel Xeon), summing to 7.4 min.", "r²SCAN+rVV10 single point with band energies, 2 runs (8 atoms, bands at 1 k-point): 11 s (75 k-points) and 13 s (5×5×5 k-mesh) on 4 vCPUs (Intel Xeon).", "HSE06 single point (8 atoms, 75 k-points): 18 s on 16 vCPUs (AMD EPYC).", "HSE06 single point with band energies (8 atoms, 75 k-points, bands at 3 k-points): 41 s on 16 vCPUs (Intel Xeon).", "HSE06 single point, 3 runs (cell with vacuum): from 96 s (24 atoms, 9 k-points) to 11 min (48 atoms, 6 k-points) on 16 vCPUs (Intel Xeon), summing to 15 min.", "Together these used 18 vCPU-hours.", "These runs were for 5 cuts of its faces together."]}}